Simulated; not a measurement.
{"subject": "A step of wet etching: the Si–N bond of Si(NH₂)₂F–NHSiH₃, attacked in water by H₃O⁺ (hydrolysis), with 1 further water molecule", "context": "The cluster is a free molecule that stands for one site of silicon nitride, with no lattice to hold it. The etchant is met in acid baths. Clusters and etchants are crossed systematically, so this needn't be a workable etch, and one step's rate isn't a film's etch rate.", "cluster_smiles": "N[Si:1](N)(F)[NH:2][SiH3]", "etchant_smiles": "[OH3+:3]", "numbered_atoms": "1 is the centre, 2 leaves it, and 3 or an atom like it attacks. Protons on N, O, S and halogens are free to move, so the names are of the starting forms.", "total_charge": 1, "method": {"search": "A learned potential (OrbMol-v2), with a correction for the solvent that we fitted to DFT, searched at random for the complexes, intermediates and saddles, with protons passing directly or by way of the other molecules. It kept only paths on which the named etchant breaks the named bond, though a water may bind the centre too, and which leave the cluster's other bonds whole. So an attack by another of the molecules, on another bond or on a capping group may be faster. Most of that search ran on a quicker network that we taught to copy the potential, which then refined the lowest. All structures are closed shells, so no path by way of radicals, or of the solid's own electrons and holes, was searched.", "structures_and_vibrations": "B3LYP-D4 in PySCF, in a C-PCM continuum of water with SMD's radii (but at least 2 Å for metals), then converged the lowest candidates, followed each saddle downhill to both its ends by relaxations in short steps, and gave the vibrations, by differences of its forces. Its basis is def2-SVP on H to F, and def2-TZVP on heavier atoms without the main groups' f functions, with diffuse functions on N, chalcogens and halogens. Every structure, vibration and energy here is from DFT or beyond. ", "energies": "Final energies are single points by PySCF, in the def2-TZVPD basis with density fitting, in SMD's continuum of water at 25 °C, with SMD18's radii for Br and I and at least 2 Å for each metal. Elements past Kr have def2's scalar-relativistic core potentials, and there is no other relativity, no spin–orbit coupling and no counterpoise correction. The second continuum is C-PCM, with 1.2 times the van der Waals radii (1.32 Å for H, and at least 2.4 Å for metals) and no surface tensions. The values in a vacuum are on the same structures. There most ions with two or more negative charges don't bind their last electrons, which only the basis holds in. CCSD(T) is a composite estimate of its basis limit in a vacuum, with ωB97M-V's solvation energy added: Hartree–Fock in quadruple zeta, MP2's correlation extrapolated from triple and quadruple zeta (both by PySCF), and Psi4's DLPNO-CCSD(T) less its local MP2 in triple zeta, with its normal cut-offs, but for a tight one on pairs and looser ones on triples. The bases are jun-cc-pV(n+d)Z for H, B to F and Al to Cl, cc-pwCVnZ for the d block, and aug-cc-pwCVnZ less its highest diffuse shell for the heavier p block, with core potentials from Cu on. The d block's outer cores and the heavier p block's d shells are correlated, and other cores are frozen. On 14 small reactions of ours, the local approximation was 0.014 eV (0.6% of their mean size) from canonical CCSD(T) on average, and at most 0.04 eV (3%), and bound every complex a little too weakly.", "charges_and_bond_orders": "Charges, Wiberg's bond orders (both in intrinsic atomic orbitals) and frontier levels are ωB97M-V's in SMD. Atoms are numbered by their lines in that point's own structure, and angles are in degrees.", "free_energies": "A free energy adds to each method's energy the zero-point and thermal terms of a rigid rotor and harmonic oscillator, with Grimme's free-rotor entropy for soft modes, at 1 mol/L. Each state is the lowest arrangement that was found for it, with no symmetry number or entropy of conformers, so values are for one bond. Changes of conformer and of hydrogen bonds, the moves of protons away from an intermediate's centre or within the reactants' and products' complexes, and a metal's uptake of water are all taken to be fast.", "barriers_and_rates": "The barrier is the largest rise in free energy along the path, from the separate reactants, their complex, or any intermediate that is reached before that rise's top. B3LYP-D4, with estimated thermal terms, judges which minima off the path are so reached. But where such a minimum seemed deep enough to raise the barrier, and its way in lay within about 30 kJ/mol of that top, ωB97M-V at 25 °C settles it for all methods. Every method's barrier is along the path that is lowest by ωB97M-V, which needn't be its own lowest. Rates are Eyring's, with no tunnelling or recrossing. The continuum is that of pure water at 25 °C at every temperature, which is a rough stand-in for a hot or concentrated bath, and its own entropy is counted in the energy. Bringing molecules together costs a gas's entropy here, so a barrier from the separate reactants probably grows too fast with temperature, by roughly 15 kJ/mol in 100 K, and these rates give no reliable activation energy."}, "known_errors": "These calculations missed their check against measurements, in every method. On 31 measured rates of molecules in water, ωB97M-V's barriers are 13 kJ/mol (17%) off on average, which is over a hundredfold in rate. It orders 49 of 53 clearly different pairs of molecules' rates rightly, but its differences are about as far off as the measured ones are large. Against 19 etch rates of Si, Ge and their compounds, each taken as one site's barrier, it's 27 kJ/mol (30%) off, and orders only 16 of 21 clear pairs rightly, so it doesn't predict selectivities. Its 22 activation energies are 30 kJ/mol (51%) too low on average. No molecule tested an oxidation, fluoride's attack on Si, or any bond of Si or Ge but Si–O, and nothing tested HfO₂, ZrO₂, a low-k film or any III–V compound but AlN. For Si–N bonds, ωB97M-V's barriers are 38 kJ/mol (40%) too low on average against six etch rates of silicon nitride, and they wrongly make it faster than silica in dilute HF. The continuum alone hydrates a small ion too weakly, so with few waters the separate reactants lie too high, by tens of kJ/mol where there are none, and the levels above them are too low. The barrier can still be much higher, with so little water to carry a proton or hydrate the group that leaves. Water's own path also runs in such a bath, so a barrier above water's doesn't mean that this etchant slows the step. In our own tests, three new searches in place of the one, with an earlier and less thorough way of following them up, moved 102 barriers by 4 kJ/mol (6%) on average, 13 of them by over 10, and by at most 26. Converging and vibrating the structures again in a triple-zeta basis on every atom moved 21 smaller cases' barriers by 1.2 kJ/mol (1.4%) on average, and by at most 4. The forces leave out the grid's response. Adding it, on a finer grid, moved 34 structures' free energies by 0.3 kJ/mol on average (0.4% of a typical barrier), and by at most 3.", "separate_reactants": {"about": "The zero of every level is the cluster alone at 1 mol/L, and the etchant together with its waters at 1 mol/L, each in the continuum.", "cluster": {"centre": "Si2", "centre's_charge": 1.85, "centre's_neighbours": [{"atoms": "Si2–N5", "group": "NH(Si), which leaves", "length_ang": 1.715, "bond_order": 0.76, "charge": -1.21, "hydrogen_bonds_accepted": 0}, {"atoms": "Si2–N1", "group": "NH₂", "length_ang": 1.704, "bond_order": 0.82, "charge": -1.06, "hydrogen_bonds_accepted": 0, "angle_from_the_leaving_atom": 121}, {"atoms": "Si2–N3", "group": "NH₂", "length_ang": 1.691, "bond_order": 0.86, "charge": -1.05, "hydrogen_bonds_accepted": 0, "angle_from_the_leaving_atom": 106}, {"atoms": "Si2–F4", "group": "F", "length_ang": 1.635, "bond_order": 0.59, "charge": -0.6, "hydrogen_bonds_accepted": 0, "angle_from_the_leaving_atom": 104}], "highest_filled_eV": -9.524, "lowest_empty_eV": 0.815}, "etchant_with_its_waters": {"molecules": "H₃O⁺ + H₂O", "highest_filled_eV": -13.067}}, "mechanism": "associative: the centre takes a new group, and the bond breaks afterwards", "lowest_path_found": [{"point": "the reactants' complex", "molecules": "Si₂H₉N₃F⁺ + 2 H₂O", "free_energy_at_25_C_kJ_per_mol": {"ωB97M-V": -20.0, "PBE0-D3(BJ)": -26.0, "r²SCAN-D4": -20.4, "LC-ωPBE-D3(BJ)": -22.0, "CCSD(T)": -22.7, "ωB97M-V in C-PCM": -30.8}, "energy_without_thermal_terms_by_ωB97M-V_kJ_per_mol": -85.0, "centre": "Si2", "centre's_charge": 1.91, "centre's_neighbours": [{"atoms": "Si2–N5", "group": "NH(Si), which leaves", "length_ang": 1.678, "bond_order": 0.87, "charge": -1.2, "hydrogen_bonds_accepted": 0}, {"atoms": "Si2–N1", "group": "NH₂", "length_ang": 1.686, "bond_order": 0.87, "charge": -1.03, "hydrogen_bonds_accepted": 1, "angle_from_the_leaving_atom": 114}, {"atoms": "Si2–N3", "group": "NH₃", "length_ang": 1.82, "bond_order": 0.57, "charge": -0.81, "hydrogen_bonds_accepted": 0, "angle_from_the_leaving_atom": 112}, {"atoms": "Si2–F4", "group": "F", "length_ang": 1.608, "bond_order": 0.64, "charge": -0.57, "hydrogen_bonds_accepted": 0, "angle_from_the_leaving_atom": 109}]}, {"point": "saddle 1", "what": "Between the two ends of its descents, Si2–O8 forms.", "unstable_mode_per_cm": "76i", "that_mode_mostly_changes": ["Si2–O8"], "free_energy_at_25_C_kJ_per_mol": {"ωB97M-V": -14.9, "PBE0-D3(BJ)": -12.6, "r²SCAN-D4": -10.5, "LC-ωPBE-D3(BJ)": -12.6, "CCSD(T)": -18.6, "ωB97M-V in C-PCM": -29.1}, "energy_without_thermal_terms_by_ωB97M-V_kJ_per_mol": -70.0, "centre": "Si2", "centre's_charge": 1.9, "centre's_neighbours": [{"atoms": "Si2–N5", "group": "NH(Si), which leaves", "length_ang": 1.684, "bond_order": 0.84, "charge": -1.2, "hydrogen_bonds_accepted": 0}, {"atoms": "Si2–N1", "group": "NH₂", "length_ang": 1.671, "bond_order": 0.9, "charge": -1.05, "hydrogen_bonds_accepted": 0, "angle_from_the_leaving_atom": 123}, {"atoms": "Si2–N3", "group": "NH₃", "length_ang": 1.841, "bond_order": 0.53, "charge": -0.8, "hydrogen_bonds_accepted": 0, "angle_from_the_leaving_atom": 108}, {"atoms": "Si2–F4", "group": "F", "length_ang": 1.616, "bond_order": 0.62, "charge": -0.58, "hydrogen_bonds_accepted": 0, "angle_from_the_leaving_atom": 107}, {"atoms": "Si2–O8", "group": "OH₂", "length_ang": 2.898, "bond_order": 0.06, "charge": -0.8, "hydrogen_bonds_accepted": 0, "angle_from_the_leaving_atom": 73}], "other_imaginary_modes_counted_as_real_per_cm": ["14i"]}, {"point": "intermediate 1", "what": "an adduct", "molecules": "Si₂H₁₁N₃OF⁺ + H₂O", "free_energy_at_25_C_kJ_per_mol": {"ωB97M-V": -35.9, "PBE0-D3(BJ)": -33.8, "r²SCAN-D4": -34.4, "LC-ωPBE-D3(BJ)": -37.1, "CCSD(T)": -38.5, "ωB97M-V in C-PCM": -44.5}, "energy_without_thermal_terms_by_ωB97M-V_kJ_per_mol": -105.6, "centre": "Si2", "centre's_charge": 1.82, "centre's_neighbours": [{"atoms": "Si2–N5", "group": "NH(Si), which leaves", "length_ang": 1.717, "bond_order": 0.78, "charge": -1.19, "hydrogen_bonds_accepted": 0}, {"atoms": "Si2–N1", "group": "NH₂", "length_ang": 1.698, "bond_order": 0.86, "charge": -1.04, "hydrogen_bonds_accepted": 0, "angle_from_the_leaving_atom": 127}, {"atoms": "Si2–N3", "group": "NH₃", "length_ang": 1.942, "bond_order": 0.47, "charge": -0.77, "hydrogen_bonds_accepted": 0, "angle_from_the_leaving_atom": 93}, {"atoms": "Si2–F4", "group": "F", "length_ang": 1.643, "bond_order": 0.57, "charge": -0.6, "hydrogen_bonds_accepted": 0, "angle_from_the_leaving_atom": 115}, {"atoms": "Si2–O7", "group": "OH₂", "length_ang": 1.903, "bond_order": 0.39, "charge": -0.69, "hydrogen_bonds_accepted": 0, "angle_from_the_leaving_atom": 89}]}, {"point": "saddle 2", "what": "Between the two ends of its descents, H18 moves from O8 to O7 and H19 moves from O7 to N3.", "unstable_mode_per_cm": "666i", "that_mode_mostly_changes": ["O7–H18", "O8–H18"], "free_energy_at_25_C_kJ_per_mol": {"ωB97M-V": -9.0, "PBE0-D3(BJ)": -12.1, "r²SCAN-D4": -16.5, "LC-ωPBE-D3(BJ)": -11.5, "CCSD(T)": -7.5, "ωB97M-V in C-PCM": -17.4}, "energy_without_thermal_terms_by_ωB97M-V_kJ_per_mol": -80.7, "centre": "Si2", "centre's_charge": 1.81, "centre's_neighbours": [{"atoms": "Si2–N5", "group": "NH(Si), which leaves", "length_ang": 1.715, "bond_order": 0.82, "charge": -1.17, "hydrogen_bonds_accepted": 0}, {"atoms": "Si2–N1", "group": "NH₃", "length_ang": 1.979, "bond_order": 0.43, "charge": -0.77, "hydrogen_bonds_accepted": 0, "angle_from_the_leaving_atom": 91}, {"atoms": "Si2–N3", "group": "NH₂", "length_ang": 1.733, "bond_order": 0.79, "charge": -1.02, "hydrogen_bonds_accepted": 1, "angle_from_the_leaving_atom": 132}, {"atoms": "Si2–F4", "group": "F", "length_ang": 1.699, "bond_order": 0.5, "charge": -0.63, "hydrogen_bonds_accepted": 0, "angle_from_the_leaving_atom": 92}, {"atoms": "Si2–O8", "group": "OH₂", "length_ang": 1.769, "bond_order": 0.53, "charge": -0.77, "hydrogen_bonds_accepted": 0, "angle_from_the_leaving_atom": 119}], "other_changing_bonds": [{"atoms": "N3–H19", "length_ang": 1.988, "bond_order": 0.08}, {"atoms": "O7–H18", "length_ang": 1.225, "bond_order": 0.4}, {"atoms": "O8–H18", "length_ang": 1.205, "bond_order": 0.42}]}, {"point": "intermediate 2", "what": "an adduct", "molecules": "Si₂H₁₁N₃OF⁺ + H₂O", "free_energy_at_25_C_kJ_per_mol": {"ωB97M-V": -94.7, "PBE0-D3(BJ)": -94.1, "r²SCAN-D4": -95.8, "LC-ωPBE-D3(BJ)": -97.2, "CCSD(T)": -101.2, "ωB97M-V in C-PCM": -107.3}, "energy_without_thermal_terms_by_ωB97M-V_kJ_per_mol": -168.6, "centre": "Si2", "centre's_charge": 1.85, "centre's_neighbours": [{"atoms": "Si2–N5", "group": "NH(Si), which leaves", "length_ang": 1.716, "bond_order": 0.8, "charge": -1.19, "hydrogen_bonds_accepted": 0}, {"atoms": "Si2–N1", "group": "NH₃", "length_ang": 1.952, "bond_order": 0.45, "charge": -0.76, "hydrogen_bonds_accepted": 0, "angle_from_the_leaving_atom": 94}, {"atoms": "Si2–N3", "group": "NH₃", "length_ang": 1.959, "bond_order": 0.46, "charge": -0.77, "hydrogen_bonds_accepted": 0, "angle_from_the_leaving_atom": 92}, {"atoms": "Si2–F4", "group": "F", "length_ang": 1.644, "bond_order": 0.57, "charge": -0.6, "hydrogen_bonds_accepted": 0, "angle_from_the_leaving_atom": 119}, {"atoms": "Si2–O7", "group": "OH", "length_ang": 1.642, "bond_order": 0.77, "charge": -0.93, "hydrogen_bonds_accepted": 0, "angle_from_the_leaving_atom": 125}], "imaginary_modes_counted_as_real_per_cm": ["45i"]}, {"point": "saddle 3", "what": "Between the two ends of its descents, Si2–O8 forms and H18 moves from O8 to N5.", "unstable_mode_per_cm": "1342i", "that_mode_mostly_changes": ["N5–H18", "O8–H18"], "free_energy_at_25_C_kJ_per_mol": {"ωB97M-V": -20.1, "PBE0-D3(BJ)": -22.7, "r²SCAN-D4": -29.7, "LC-ωPBE-D3(BJ)": -27.0, "CCSD(T)": -18.0, "ωB97M-V in C-PCM": -32.6}, "energy_without_thermal_terms_by_ωB97M-V_kJ_per_mol": -96.9, "centre": "Si2", "centre's_charge": 1.82, "centre's_neighbours": [{"atoms": "Si2–N5", "group": "NH(Si), which leaves", "length_ang": 1.874, "bond_order": 0.54, "charge": -1.1, "hydrogen_bonds_accepted": 1}, {"atoms": "Si2–N1", "group": "NH₃", "length_ang": 1.935, "bond_order": 0.47, "charge": -0.76, "hydrogen_bonds_accepted": 0, "angle_from_the_leaving_atom": 162}, {"atoms": "Si2–N3", "group": "NH₃", "length_ang": 1.933, "bond_order": 0.47, "charge": -0.76, "hydrogen_bonds_accepted": 0, "angle_from_the_leaving_atom": 91}, {"atoms": "Si2–F4", "group": "F", "length_ang": 1.686, "bond_order": 0.52, "charge": -0.62, "hydrogen_bonds_accepted": 0, "angle_from_the_leaving_atom": 91}, {"atoms": "Si2–O7", "group": "OH", "length_ang": 1.692, "bond_order": 0.67, "charge": -0.94, "hydrogen_bonds_accepted": 0, "angle_from_the_leaving_atom": 103}, {"atoms": "Si2–O8", "group": "OH₂", "length_ang": 1.927, "bond_order": 0.4, "charge": -0.8, "hydrogen_bonds_accepted": 0, "angle_from_the_leaving_atom": 76}], "other_changing_bonds": [{"atoms": "N5–H18", "length_ang": 1.359, "bond_order": 0.36}, {"atoms": "O8–H18", "length_ang": 1.182, "bond_order": 0.45}]}, {"point": "intermediate 3", "what": "an adduct", "molecules": "Si₂H₁₃N₃O₂F⁺", "free_energy_at_25_C_kJ_per_mol": {"ωB97M-V": -117.5, "PBE0-D3(BJ)": -112.0, "r²SCAN-D4": -117.1, "LC-ωPBE-D3(BJ)": -121.7, "CCSD(T)": -119.2, "ωB97M-V in C-PCM": -129.5}, "energy_without_thermal_terms_by_ωB97M-V_kJ_per_mol": -205.8, "centre": "Si2", "centre's_charge": 1.83, "centre's_neighbours": [{"atoms": "Si2–N5", "group": "NH₂(Si), which leaves", "length_ang": 1.977, "bond_order": 0.43, "charge": -0.93, "hydrogen_bonds_accepted": 0}, {"atoms": "Si2–N1", "group": "NH₃", "length_ang": 1.967, "bond_order": 0.45, "charge": -0.76, "hydrogen_bonds_accepted": 0, "angle_from_the_leaving_atom": 89}, {"atoms": "Si2–N3", "group": "NH₃", "length_ang": 1.959, "bond_order": 0.45, "charge": -0.76, "hydrogen_bonds_accepted": 0, "angle_from_the_leaving_atom": 173}, {"atoms": "Si2–F4", "group": "F", "length_ang": 1.703, "bond_order": 0.5, "charge": -0.65, "hydrogen_bonds_accepted": 0, "angle_from_the_leaving_atom": 87}, {"atoms": "Si2–O7", "group": "OH", "length_ang": 1.71, "bond_order": 0.62, "charge": -0.96, "hydrogen_bonds_accepted": 0, "angle_from_the_leaving_atom": 91}, {"atoms": "Si2–O8", "group": "OH", "length_ang": 1.715, "bond_order": 0.62, "charge": -0.92, "hydrogen_bonds_accepted": 0, "angle_from_the_leaving_atom": 93}], "imaginary_modes_counted_as_real_per_cm": ["14i"]}, {"point": "saddle 4", "what": "Between the two ends of its descents, Si2–N5 breaks.", "unstable_mode_per_cm": "110i", "that_mode_mostly_changes": ["Si2–N5"], "free_energy_at_25_C_kJ_per_mol": {"ωB97M-V": -98.2, "PBE0-D3(BJ)": -92.6, "r²SCAN-D4": -100.4, "LC-ωPBE-D3(BJ)": -97.8, "CCSD(T)": -100.3, "ωB97M-V in C-PCM": -112.4}, "energy_without_thermal_terms_by_ωB97M-V_kJ_per_mol": -172.8, "centre": "Si2", "centre's_charge": 1.91, "centre's_neighbours": [{"atoms": "Si2–N5", "group": "NH₂(Si), which leaves", "length_ang": 3.083, "bond_order": 0.06, "charge": -1.02, "hydrogen_bonds_accepted": 0}, {"atoms": "Si2–N1", "group": "NH₃", "length_ang": 1.929, "bond_order": 0.47, "charge": -0.76, "hydrogen_bonds_accepted": 0, "angle_from_the_leaving_atom": 80}, {"atoms": "Si2–N3", "group": "NH₃", "length_ang": 1.922, "bond_order": 0.47, "charge": -0.76, "hydrogen_bonds_accepted": 0, "angle_from_the_leaving_atom": 86}, {"atoms": "Si2–F4", "group": "F", "length_ang": 1.644, "bond_order": 0.57, "charge": -0.6, "hydrogen_bonds_accepted": 0, "angle_from_the_leaving_atom": 71}, {"atoms": "Si2–O7", "group": "OH", "length_ang": 1.653, "bond_order": 0.71, "charge": -0.93, "hydrogen_bonds_accepted": 0, "angle_from_the_leaving_atom": 174}, {"atoms": "Si2–O8", "group": "OH", "length_ang": 1.659, "bond_order": 0.73, "charge": -0.91, "hydrogen_bonds_accepted": 0, "angle_from_the_leaving_atom": 73}]}, {"point": "the products' complex", "molecules": "SiH₈N₂O₂F⁺ + SiH₅N", "free_energy_at_25_C_kJ_per_mol": {"ωB97M-V": -125.8, "PBE0-D3(BJ)": -126.3, "r²SCAN-D4": -132.8, "LC-ωPBE-D3(BJ)": -127.5, "CCSD(T)": -131.8, "ωB97M-V in C-PCM": -141.0}, "energy_without_thermal_terms_by_ωB97M-V_kJ_per_mol": -206.7, "centre": "Si2", "centre's_charge": 1.91, "centre's_neighbours": [{"atoms": "Si2–N5", "group": "NH₂(Si), which leaves", "length_ang": 3.935, "bond_order": 0, "charge": -1.0, "hydrogen_bonds_accepted": 1}, {"atoms": "Si2–N1", "group": "NH₃", "length_ang": 1.937, "bond_order": 0.46, "charge": -0.76, "hydrogen_bonds_accepted": 0}, {"atoms": "Si2–N3", "group": "NH₃", "length_ang": 1.94, "bond_order": 0.46, "charge": -0.77, "hydrogen_bonds_accepted": 0}, {"atoms": "Si2–F4", "group": "F", "length_ang": 1.638, "bond_order": 0.58, "charge": -0.6, "hydrogen_bonds_accepted": 0}, {"atoms": "Si2–O7", "group": "OH", "length_ang": 1.651, "bond_order": 0.74, "charge": -0.92, "hydrogen_bonds_accepted": 0}, {"atoms": "Si2–O8", "group": "OH", "length_ang": 1.629, "bond_order": 0.79, "charge": -0.94, "hydrogen_bonds_accepted": 0}]}], "another_path": {"mechanism": "associative: the centre takes a new group, and the bond breaks afterwards", "points": ["the reactants' complex", "saddle 1", "intermediate 1", "saddle 2", "intermediate 2", {"point": "saddle 5", "what": "Between the two ends of its descents, H12 moves from N3 to O7 and H18 moves from O7 to N5.", "unstable_mode_per_cm": "598i", "that_mode_mostly_changes": ["N5–H18", "O7–H18"], "free_energy_at_25_C_kJ_per_mol": {"ωB97M-V": -12.3, "PBE0-D3(BJ)": -20.6, "r²SCAN-D4": -24.4, "LC-ωPBE-D3(BJ)": -18.5, "CCSD(T)": -11.3, "ωB97M-V in C-PCM": -21.0}, "energy_without_thermal_terms_by_ωB97M-V_kJ_per_mol": -88.4, "centre": "Si2", "centre's_charge": 1.83, "centre's_neighbours": [{"atoms": "Si2–N5", "group": "NH(Si), which leaves", "length_ang": 1.798, "bond_order": 0.64, "charge": -1.11, "hydrogen_bonds_accepted": 1}, {"atoms": "Si2–N1", "group": "NH₃", "length_ang": 1.976, "bond_order": 0.43, "charge": -0.77, "hydrogen_bonds_accepted": 0, "angle_from_the_leaving_atom": 90}, {"atoms": "Si2–N3", "group": "NH₂", "length_ang": 1.754, "bond_order": 0.74, "charge": -1.0, "hydrogen_bonds_accepted": 1, "angle_from_the_leaving_atom": 112}, {"atoms": "Si2–F4", "group": "F", "length_ang": 1.704, "bond_order": 0.5, "charge": -0.63, "hydrogen_bonds_accepted": 0, "angle_from_the_leaving_atom": 90}, {"atoms": "Si2–O8", "group": "OH", "length_ang": 1.662, "bond_order": 0.75, "charge": -0.9, "hydrogen_bonds_accepted": 0, "angle_from_the_leaving_atom": 121}], "other_changing_bonds": [{"atoms": "N3–H12", "length_ang": 1.693, "bond_order": 0.17}, {"atoms": "N5–H18", "length_ang": 1.445, "bond_order": 0.31}, {"atoms": "O7–H12", "length_ang": 1.035, "bond_order": 0.65}, {"atoms": "O7–H18", "length_ang": 1.128, "bond_order": 0.52}]}, {"point": "intermediate 4", "what": "an adduct", "molecules": "Si₂H₁₁N₃OF⁺ + H₂O", "free_energy_at_25_C_kJ_per_mol": {"ωB97M-V": -74.4, "PBE0-D3(BJ)": -71.0, "r²SCAN-D4": -73.1, "LC-ωPBE-D3(BJ)": -75.7, "CCSD(T)": -79.8, "ωB97M-V in C-PCM": -88.4}, "energy_without_thermal_terms_by_ωB97M-V_kJ_per_mol": -146.7, "centre": "Si2", "centre's_charge": 1.84, "centre's_neighbours": [{"atoms": "Si2–N5", "group": "NH₂(Si), which leaves", "length_ang": 1.963, "bond_order": 0.45, "charge": -0.93, "hydrogen_bonds_accepted": 0}, {"atoms": "Si2–N1", "group": "NH₃", "length_ang": 1.952, "bond_order": 0.46, "charge": -0.76, "hydrogen_bonds_accepted": 0, "angle_from_the_leaving_atom": 175}, {"atoms": "Si2–N3", "group": "NH₂", "length_ang": 1.697, "bond_order": 0.86, "charge": -1.04, "hydrogen_bonds_accepted": 0, "angle_from_the_leaving_atom": 92}, {"atoms": "Si2–F4", "group": "F", "length_ang": 1.645, "bond_order": 0.56, "charge": -0.61, "hydrogen_bonds_accepted": 0, "angle_from_the_leaving_atom": 88}, {"atoms": "Si2–O8", "group": "OH", "length_ang": 1.645, "bond_order": 0.74, "charge": -0.92, "hydrogen_bonds_accepted": 0, "angle_from_the_leaving_atom": 88}]}, {"point": "saddle 6", "what": "Between the two ends of its descents, Si2–N5 breaks.", "unstable_mode_per_cm": "51i", "that_mode_mostly_changes": ["Si2–N5"], "free_energy_at_25_C_kJ_per_mol": {"ωB97M-V": -37.8, "PBE0-D3(BJ)": -34.6, "r²SCAN-D4": -37.2, "LC-ωPBE-D3(BJ)": -35.7, "CCSD(T)": -39.6, "ωB97M-V in C-PCM": -51.4}, "energy_without_thermal_terms_by_ωB97M-V_kJ_per_mol": -98.4, "centre": "Si2", "centre's_charge": 1.93, "centre's_neighbours": [{"atoms": "Si2–N5", "group": "NH₂(Si), which leaves", "length_ang": 2.924, "bond_order": 0.08, "charge": -1.02, "hydrogen_bonds_accepted": 0}, {"atoms": "Si2–N1", "group": "NH₂", "length_ang": 1.667, "bond_order": 0.9, "charge": -1.04, "hydrogen_bonds_accepted": 0, "angle_from_the_leaving_atom": 78}, {"atoms": "Si2–N3", "group": "NH₃", "length_ang": 1.841, "bond_order": 0.53, "charge": -0.79, "hydrogen_bonds_accepted": 0, "angle_from_the_leaving_atom": 75}, {"atoms": "Si2–F4", "group": "F", "length_ang": 1.616, "bond_order": 0.61, "charge": -0.59, "hydrogen_bonds_accepted": 0, "angle_from_the_leaving_atom": 173}, {"atoms": "Si2–O7", "group": "OH", "length_ang": 1.6, "bond_order": 0.84, "charge": -0.92, "hydrogen_bonds_accepted": 0, "angle_from_the_leaving_atom": 78}]}, "the products' complex"]}, "net_reaction": {"about": "That bond's reaction with the neutral reagent, between separate molecules in the continuum with no explicit water, each at 1 mol/L but for water, which is pure. Against eight measured equilibria, ωB97M-V's net reactions are 28 kJ/mol (109%) too favourable for the four in which HF replaces a borate's OH, and 6 (47%) off on average for the rest.", "smiles": "N[Si](N)(F)N[SiH3] + O >> N[SiH3] + N[Si](N)(O)F", "free_energy_at_25_C_kJ_per_mol": {"ωB97M-V": -39.7, "PBE0-D3(BJ)": -36.4, "r²SCAN-D4": -41.8, "LC-ωPBE-D3(BJ)": -35.8, "CCSD(T)": -38.2, "ωB97M-V in C-PCM": -43.9}, "energy_without_thermal_terms_by_ωB97M-V_kJ_per_mol": -24.5}, "other_saddles_or_held_points": {"about": "These are the structures' own B3LYP-D4 energies, with no thermal terms, above the reactants' complex. None is on the paths above.", "list": [{"between": ["intermediate 2", "an adduct"], "is_a_saddle": true, "energy_kJ_per_mol": -21.0, "changing_bonds_ang": ["Si–O 2.78"]}, {"between": ["intermediate 3", "an adduct"], "is_a_saddle": true, "energy_kJ_per_mol": 16.8, "changing_bonds_ang": ["N–H 1.38", "O–H 1.18"]}, {"between": ["intermediate 4", "intermediate 1"], "is_a_saddle": true, "energy_kJ_per_mol": 25.1, "changing_bonds_ang": ["N–H 2.08", "O–H 1.38", "O–H 1.10"]}]}, "starts_in_the_search": 12843, "series": ["Si–NHSiH₃, with NH₂ or F on the centre, in which what changes is the number of F groups on the centre", "Si(NH₂)₂F–NHSiH₃ with each etchant"], "structures_ang": {"the separate cluster": ["N 1.978 -0.869 -0.623", "Si 0.960 0.347 0.002", "N 0.680 -0.005 1.632", "F 1.819 1.703 -0.305", "N -0.572 0.676 -0.695", "Si -2.114 -0.007 -0.296", "H 1.685 -1.843 -0.571", "H 2.507 -0.700 -1.476", "H 1.382 -0.459 2.212", "H -0.009 0.494 2.191", "H -0.570 1.290 -1.511", "H -3.070 0.368 -1.366", "H -2.635 0.493 1.004", "H -2.042 -1.488 -0.196"], "the reactants' complex": ["N -0.311 0.420 -1.781", "Si 0.859 1.042 -0.737", "N 1.934 -0.377 -0.358", "F 1.933 2.054 -1.377", "N 0.223 1.734 0.653", "Si -1.260 1.448 1.540", "O -1.708 -1.877 -0.528", "O 0.448 -2.158 1.130", "H -0.011 -0.113 -2.599", "H -1.107 1.011 -2.025", "H 2.777 -0.103 0.165", "H 2.266 -0.877 -1.195", "H 0.850 2.402 1.111", "H -1.089 0.400 2.577", "H -1.643 2.719 2.196", "H -2.300 1.016 0.581", "H -1.786 -2.589 -1.181", "H -1.311 -1.124 -1.017", "H 1.418 -1.088 0.242", "H -0.392 -2.140 0.605", "H 0.213 -1.797 1.999"], "saddle 1": ["N 2.369 -0.386 0.533", "Si 0.752 -0.807 0.527", "N 0.132 -1.100 -1.182", "F 0.697 -2.333 1.054", "N -0.430 0.040 1.376", "Si -1.690 -0.519 2.443", "O -0.962 1.233 -2.460", "O 0.793 1.927 -0.432", "H 2.722 0.542 0.324", "H 0.194 1.919 -1.208", "H 0.855 -1.499 -1.796", "H -0.233 -0.245 -1.660", "H -0.369 1.054 1.261", "H -2.151 -1.851 1.988", "H -1.232 -0.636 3.851", "H -2.803 0.458 2.387", "H 3.098 -1.079 0.688", "H -0.792 1.365 -3.407", "H -1.916 1.370 -2.350", "H 1.617 2.319 -0.756", "H -0.650 -1.770 -1.181"], "intermediate 1": ["N -0.782 1.781 0.023", "Si 0.564 0.753 -0.112", "N 1.253 1.760 -1.624", "F 1.923 1.160 0.718", "N 0.649 -0.747 -0.943", "Si 0.589 -2.375 -0.346", "O 0.048 -0.180 1.465", "O -2.386 -0.790 1.972", "H -1.509 1.662 0.722", "H -1.023 2.486 -0.667", "H 2.168 1.410 -1.929", "H 1.389 2.750 -1.390", "H 0.815 -0.697 -1.948", "H 1.619 -2.644 0.689", "H 0.847 -3.258 -1.511", "H -0.733 -2.736 0.228", "H 0.484 0.073 2.295", "H 0.641 1.737 -2.448", "H -0.931 -0.404 1.667", "H -3.016 -0.131 1.635", "H -2.610 -1.613 1.506"], "saddle 2": ["N 1.561 0.866 -0.610", "Si -0.131 0.053 0.015", "N -0.702 0.049 -1.622", "F -1.493 -0.787 0.588", "N -0.250 1.217 1.268", "Si -1.472 1.292 2.501", "O 0.892 -2.281 -1.967", "O 0.863 -1.388 0.269", "H 2.268 0.894 0.133", "H 1.436 1.834 -0.929", "H -1.696 -0.120 -1.765", "H -0.373 0.748 -2.286", "H 0.443 1.963 1.318", "H -2.841 1.447 1.946", "H -1.470 0.100 3.386", "H -1.164 2.487 3.327", "H 0.467 -3.152 -2.059", "H 0.960 -1.961 -0.787", "H 0.220 -1.599 -2.245", "H 1.989 0.358 -1.392", "H 0.495 -2.021 0.911"], "intermediate 2": ["N 2.096 -0.269 0.613", "Si 0.307 0.453 0.317", "N -1.388 1.407 0.086", "F 0.764 1.704 1.281", "N -0.481 -0.897 1.026", "Si 0.041 -2.441 1.633", "O 0.693 0.577 -1.274", "O -1.169 1.393 -3.066", "H 2.293 -1.135 0.098", "H 2.336 -0.435 1.597", "H -2.041 0.937 -0.550", "H -1.883 1.540 0.975", "H -1.238 2.346 -0.299", "H 0.793 -3.204 0.603", "H 0.942 -2.292 2.805", "H -1.172 -3.192 2.027", "H -1.243 0.778 -3.813", "H -0.964 2.250 -3.473", "H 0.024 0.891 -1.931", "H 2.786 0.410 0.271", "H -1.498 -0.818 1.076"], "saddle 3": ["N 1.663 0.919 1.354", "Si 0.269 0.321 0.153", "N 1.658 -0.288 -1.045", "F -0.875 0.769 1.308", "N -1.002 -0.746 -0.718", "Si -2.728 -0.448 -0.583", "O 0.217 1.762 -0.730", "O 0.437 -1.403 0.999", "H 1.259 1.236 2.243", "H 2.183 1.719 0.976", "H 2.477 0.330 -1.047", "H 2.001 -1.231 -0.830", "H 1.332 -0.307 -2.018", "H -3.405 -1.259 -1.624", "H -3.067 0.981 -0.794", "H -3.210 -0.868 0.752", "H 0.112 -1.462 1.912", "H -0.442 -1.552 0.222", "H -0.479 2.378 -0.463", "H 2.352 0.197 1.594", "H -0.752 -1.050 -1.662"], "intermediate 3": ["N 1.901 -0.769 0.178", "Si 0.101 -0.212 -0.386", "N 0.550 -1.013 -2.116", "F -0.420 -1.749 0.129", "N -0.229 0.413 1.460", "Si -1.793 1.286 1.721", "O 0.805 1.286 -0.811", "O -1.467 0.250 -0.906", "H 2.032 -1.782 0.098", "H 2.629 -0.323 -0.390", "H -0.174 -0.777 -2.801", "H 1.435 -0.673 -2.508", "H 0.604 -2.037 -2.092", "H -1.774 1.718 3.140", "H -2.904 0.343 1.510", "H -1.828 2.469 0.845", "H -0.182 -0.384 2.108", "H 0.539 1.034 1.746", "H 0.174 1.912 -1.193", "H 2.128 -0.536 1.150", "H -2.126 -0.457 -0.884"], "saddle 4": ["N -1.473 1.410 0.529", "Si -0.421 -0.090 1.134", "N 0.825 -1.541 1.319", "F 0.887 0.858 0.832", "N 0.204 -0.209 -1.882", "Si 1.647 0.665 -2.270", "O -0.705 0.151 2.745", "O -1.461 -1.192 0.460", "H -1.159 2.282 0.970", "H -2.472 1.318 0.745", "H 0.389 -2.379 1.718", "H 1.224 -1.826 0.417", "H 1.616 -1.294 1.923", "H 2.757 0.105 -1.462", "H 2.059 0.595 -3.703", "H 1.432 2.095 -1.943", "H -2.253 -0.891 -0.008", "H 0.243 -1.227 -1.929", "H -1.270 -0.487 3.204", "H -1.400 1.556 -0.484", "H -0.667 0.102 -2.315"], "the products' complex": ["N 1.069 -1.446 -0.097", "Si 1.418 0.439 -0.375", "N 1.901 2.277 -0.763", "F 2.304 0.006 -1.683", "N -2.301 -0.844 -0.391", "Si -2.921 -0.863 1.246", "O 2.178 0.444 1.090", "O -0.148 0.833 -0.591", "H 0.569 -1.878 -0.881", "H 0.514 -1.629 0.746", "H 1.489 2.943 -0.100", "H 2.914 2.444 -0.759", "H 1.566 2.556 -1.692", "H -1.844 -1.392 2.117", "H -3.242 0.536 1.613", "H -4.137 -1.699 1.427", "H -2.015 -1.757 -0.756", "H -2.928 -0.425 -1.084", "H 2.574 1.260 1.429", "H 1.942 -1.974 0.016", "H -0.902 0.171 -0.511"], "saddle 5": ["N -1.884 -0.985 -0.287", "Si -0.405 0.219 -0.801", "N -1.200 1.524 0.061", "F 0.886 1.234 -1.257", "N 0.701 -0.705 0.276", "Si 2.443 -0.778 -0.057", "O 0.080 0.763 2.258", "O -0.710 -0.277 -2.357", "H -1.714 -1.951 -0.589", "H -2.765 -0.705 -0.732", "H -2.213 1.502 0.179", "H -0.509 1.286 1.588", "H 0.356 -1.633 0.540", "H 2.962 -1.923 0.729", "H 2.725 -1.004 -1.492", "H 3.087 0.470 0.405", "H 0.792 1.355 2.563", "H 0.494 0.041 1.496", "H -0.923 2.466 -0.216", "H -2.066 -1.021 0.722", "H -0.137 0.121 -3.029"], "intermediate 4": ["N 0.453 -1.800 -1.112", "Si 0.687 -0.133 -0.126", "N 1.934 -0.814 0.803", "F 1.051 0.579 -1.563", "N 0.934 1.622 0.718", "Si -0.342 2.868 0.375", "O -2.645 -2.016 -0.343", "O -0.903 -0.037 0.283", "H 1.316 -2.095 -1.582", "H 0.156 -2.585 -0.522", "H 2.238 -1.780 0.722", "H 2.442 -0.317 1.529", "H 0.990 1.492 1.737", "H -0.800 2.704 -1.015", "H 0.303 4.188 0.556", "H -1.420 2.676 1.360", "H -3.363 -1.709 -0.919", "H -3.095 -2.362 0.445", "H -0.256 -1.710 -1.848", "H 1.860 1.985 0.455", "H -1.541 -0.757 0.048"], "saddle 6": ["N 1.310 1.201 1.587", "Si -0.092 1.497 0.736", "N 0.190 1.951 -1.026", "F -0.550 2.954 1.268", "N 0.846 -0.973 -0.516", "Si 0.764 -2.331 0.578", "O -1.396 0.574 0.822", "O -2.260 -0.945 -1.151", "H 1.707 1.908 2.202", "H 1.873 0.360 1.522", "H -0.684 1.996 -1.569", "H 0.803 1.284 -1.512", "H 1.775 -0.804 -0.910", "H -0.637 -2.470 1.035", "H 1.653 -2.035 1.728", "H 1.196 -3.623 -0.021", "H -1.723 -0.020 0.085", "H 0.635 2.876 -1.112", "H 0.182 -1.033 -1.293", "H -3.028 -0.549 -1.596", "H -2.567 -1.817 -0.856"]}, "run_times": ["search by a learned potential (OrbMol-v2) plus a model of solvation, 2 runs (14 to 21 atoms): 185 to 1,400 s each on 16 vCPUs (AMD EPYC).", "convergence of saddles, with the descents to their ends, by B3LYP-D4 in C-PCM water, in PySCF, 9 runs (21 atoms): 312 to 531 s each on 8 vCPUs (AMD EPYC, Intel Xeon).", "relaxation of the lowest candidates by B3LYP-D4 in C-PCM water, in PySCF, 6 runs (21 atoms): 193 to 276 s each on 8 vCPUs (AMD EPYC, Intel Xeon).", "vibrations by B3LYP-D4 in C-PCM water, in PySCF, 13 runs (14 to 21 atoms): 147 to 507 s each on 16 vCPUs (AMD EPYC, Intel Xeon).", "def2-TZVPD single points in PySCF, in four functionals in SMD water, and in ωB97M-V also in C-PCM and a vacuum, 19 runs (3 to 21 atoms): 18 to 504 s each on 4 vCPUs (AMD EPYC, Intel Xeon).", "relaxation of the lowest candidates by B3LYP-D4 in C-PCM water, in PySCF, 5 runs (3 to 14 atoms): 15 to 169 s each on 4 vCPUs (AMD EPYC).", "search by a learned potential (OrbMol-v2) plus a model of solvation, 4 runs (3 to 10 atoms): 10 to 41 s each on 4 vCPUs (AMD EPYC).", "vibrations by B3LYP-D4 in C-PCM water, in PySCF, 4 runs (3 to 10 atoms): 7 to 106 s each on 4 vCPUs (AMD EPYC)."]}